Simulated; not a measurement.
{"formula": "RbAgRuF6", "space_group": "P312", "property": "a calculation that gave no result", "of": {"calculation": "a Mössbauer calculation", "settings": {"element": "Ru"}}, "method": {"name": "a Mössbauer calculation, for the crystal as relaxed in r²SCAN", "program": "dft"}, "notes": ["The remaining notes are on the crystal's structure and ground state.", "r²SCAN can choose the wrong magnetic order, or give one to a crystal that really has none."], "caution": "The crystal's structure or ground state is in some doubt; see the notes after the results.", "structure": {"cell": {"a": 6.038, "c": 5.45}, "sites": [["Rb", "1a", 0, 0, 0], ["Ag", "1d", "1/3", "2/3", 0.5], ["Ru", "1f", "2/3", "1/3", 0.5], ["F", "6l", 0.4031, 0.0615, 0.6933]], "relaxed_in": "r²SCAN", "starting_structure": "a calculated one from the Alexandria database"}, "ground_state": {"method": "r²SCAN", "program": "dft", "energy_above_hull_meV_per_atom": 33, "magnetic_order": "ferromagnetic", "kind_of_order_is_decided_in_this_method": false}, "notes_on_the_results": {"notes": ["The electrons settled in another state when they were calculated again.", "The remaining notes are on the crystal's structure and ground state.", "The magnetic order is undecided, since the lowest states are too close to rank with confidence.", "Without a U, the gap in r²SCAN of a compound with moments on an open d shell can be several times too narrow.", "The ground state leaves out spin–orbit coupling, which is strong on Ru, and can change or remove the moments, and with them the order and any gap."]}, "run_times": {"this_calculation": ["r²SCAN single point with electric field gradients, 2 runs (9 atoms, 288 k-points, spin-polarised): 72 to 73 s each on 4 vCPUs (Intel Xeon)."]}}